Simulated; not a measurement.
{"formula": "SrAuSi3", "space_group": "I4mm", "property": "vacancy", "of": {"defect": "Au vacancy", "ends_as": "Si on Au's site beside a vacancy of Si", "charge": 0}, "method": {"name": "r²SCAN supercell, relaxed in a fixed cell", "program": "dft", "known_error": "In 25 pure metals the vacancy's energy was 0.3 eV from the measured one on average and up to 1.1 eV off; no alloy or metallic compound was checked, and of magnetic compounds only two oxides, whose O vacancies were 0.3 and 0.9 eV too high."}, "notes": ["It is in a supercell of 50 atoms that repeats every 9.9 Å.", "Its cell was run without spin, so no moment was looked for.", "In the compound the chemical potential of Au is at most its element's, and wherever it is lower, the vacancy costs less by as much.", "The values leave out spin–orbit coupling."], "structure": {"cell": {"a": 4.42, "c": 9.936}, "sites": [["Sr", "2a", 0, 0, 0], ["Au", "2a", 0, 0, 0.3656], ["Si", "2a", 0, 0, 0.6195], ["Si", "4b", 0, 0.5, 0.2431]], "relaxed_in": "r²SCAN", "starting_structure": "a calculated one from the Materials Project"}, "values": {"formation_energy_with_its_atom_put_in_its_element_eV": 1.64, "the_same_with_no_atom_moved_eV": 2.49, "element_as": "fcc Au (space group Fm-3m)", "change_of_net_moment_muB": null}, "ground_state": {"method": "r²SCAN", "program": "dft", "energy_above_hull_meV_per_atom": 77, "magnetic_order": "none"}, "notes_on_the_results": {"notes": ["Relaxing moves the nearest atoms: 5 Si by between 2.49 Å inwards and 0.03 Å outwards. One Si atom moves into the empty site and leaves its own, so the defect is an antisite beside a vacancy of Si. The distances that shorten by 0.4 Å or more, to under 3.6 Å, are 2 Si–Si from 3.13 to 2.46 Å, 1 Si–Si from 4.42 to 2.45 Å, 2 Si–Sr from 5.56 to 3.42 Å and 1 Si–Si from 4.34 to 2.56 Å.", "A learned potential (PET-OMat) gave DFT its first guess, and found no other low minimum by pushing the atoms around this vacancy. The potential also relaxed nearby atoms of other elements into the empty site. Only its lowest result was a further starting structure for DFT, with one Si moved in from 2.5 Å away. That led to the lowest form. A form with the site still empty could persist behind a barrier, which wasn't calculated. Such a search can miss a still lower form. Also relaxed: the same site from its first guess, 0.57 eV higher (its largest move is Si's 0.26 Å)."]}, "run_times": {"this_property": ["The learned potential PET-OMat, relaxations of a supercell with a vacancy (49 atoms, 1 defect position): 35 s on 16 vCPUs (AMD EPYC).", "r²SCAN relaxation in a fixed cell (49 atoms, 18 k-points, 5 steps): 62 s on 16 vCPUs (Intel Xeon).", "r²SCAN single point, 2 runs (5 atoms): 10 s (180 k-points) and 35 s (1,500 k-points) on 4 vCPUs.", "r²SCAN single point, 2 runs (49 atoms): 25 s (18 k-points) and 3.6 min (150 k-points) on 16 vCPUs (Intel Xeon).", "r²SCAN relaxation in a fixed cell, 2 runs (18 k-points): 45 s (49 atoms, 4 steps) and 1.8 min (50 atoms, 5 steps) on 16 vCPUs (Intel Xeon).", "r²SCAN single point (49 atoms, 150 k-points): 9.4 min on 16 vCPUs (Intel Xeon).", "Together these used 4.7 vCPU-hours.", "Its runs, timed or not, include those on the perfect crystal, but not any shared ones behind its element's energy.", "Besides those, the learned potential PET-OMat, relaxations with an atom of another element moved into the empty site: 8 min on 16 vCPUs (AMD EPYC), for 64 vacancies at once."]}}